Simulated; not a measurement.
{"formula": "La2W2O9", "space_group": "P-1", "property": "lattice thermal conductivity", "of": {"temperature_K": 600}, "method": {"name": "the phonons' Boltzmann equation with three-phonon, four-phonon and isotope scattering, and wave-like tunnelling between branches, on forces from r²SCAN", "program": "The DFT code, phono3py 4.13 and FourPhonon 1.3, with our own scripts for the force constants", "known_error": "In our test of r²SCAN near 300 K on 7 crystals with such strongly damped phonons, it was typically a factor of 1.4 from the measured value, and mostly too low."}, "notes": ["The conductivity is a mean over directions, for the perfect lattice as it is at 0 K, whether or not that survives to this temperature.", "The force constants were fitted to the forces in 142 randomly displaced supercells, with Born charges found by perturbation theory with r²SCAN.", "The strongest bonds set the cubic forces' share, which says little of a loosely held atom.", "The carriers' medians are weighted by the heat that each mode carries, and that of the free path needn't be the product of the other two. These medians follow whichever modes still carry the heat, so more scattering can raise them.", "Branches are counted from the lowest at each wavevector.", "The phonons' mesh has 175 wavevectors, and a listed mode's share of the heat is that of all its equivalent wavevectors together. The modes nearest Γ also stand for the longer waves that the mesh misses, so their shares, and those of the lowest frequencies, depend on the mesh. The four-phonon rates are sampled at random, so the lifetime and share of a mode that is scattered mostly that way can be far off.", "Tunnelling between branches is in the conductivity, and is left out of the shares of the heat and of the medians.", "The grains' walls are taken to scatter every phonon. The values by axis within one grain have the bulk crystal's tunnelling.", "An element's sites are numbered in the order in which the structure lists them.", "Wavevectors q are in the reciprocal axes of the conventional cell.", "The values leave out spin–orbit coupling.", "The remaining notes are on the crystal's structure and ground state.", "In a wide-gap oxide of Ti, V, Nb, Ta, Mo or W, the gap in r²SCAN is typically 0 to 15% below the measured edge of absorption, by our tests."], "caution": "Some of these results are doubtful; see the notes after them.", "values": {"conductivity_W_per_m_K": 1.3, "conductivity_by_axis_W_per_m_K": {"a": 1.3, "b": 1.1, "c": 1.3}, "principal_conductivities_W_per_m_K": [0.99, 1.3, 1.5], "isotopically_pure_conductivity_W_per_m_K": 1.3, "conductivity_in_100_nm_grains_W_per_m_K": 1.2, "conductivity_by_axis_within_one_100_nm_grain_W_per_m_K": {"a": 1.3, "b": 1.1, "c": 1.2}, "frequency_below_which_heat_is_carried_in_100_nm_grains_cm-1": {"50%": 58, "90%": 427}, "percent_of_heat_by_the_lowest_three_branches_in_100_nm_grains": 55, "lattice_thermal_diffusivity_mm2_per_s": 0.45, "isochoric_heat_capacity_MJ_per_m3_K": 2.82, "heat_carriers": {"median_free_path_nm": 3.1, "median_speed_km_per_s": 2.1, "median_lifetime_ps": 1.5, "percent_of_heat_capacity_that_carries_half_the_heat": 1.1}, "frequency_below_which_heat_is_carried_cm-1": {"50%": 55, "90%": 413}, "percent_of_heat_by_frequency_cm-1": {"0 to 100": 68, "100 to 200": 12, "200 to 300": 4, "300 to 400": 4, "400 to 500": 3, "500 to 600": 2, "600 to 700": 1, "over 700": 4}, "percent_of_heat_by_branch": {"1": 18, "2": 25, "3": 16, "4": 3, "5": 2, "6": 1, "7 to 78": 36}, "modes_that_carry_the_most_heat": [{"branch": 3, "at": "q = (1/7, 0, 0)", "equivalent_wavevectors": 2, "frequency_cm-1": 37, "speed_km_per_s": 5.2, "lifetime_ps": 6.3, "percent_of_heat": 5.0}, {"branch": 1, "at": "q = (1/7, 0, 0)", "equivalent_wavevectors": 2, "frequency_cm-1": 16, "speed_km_per_s": 2.4, "lifetime_ps": 19, "percent_of_heat": 3.1}, {"branch": 2, "at": "q = (0, 0, 1/5)", "equivalent_wavevectors": 2, "frequency_cm-1": 25, "speed_km_per_s": 2.5, "lifetime_ps": 11, "percent_of_heat": 2.9}, {"branch": 2, "at": "q = (1/7, 0, 0)", "equivalent_wavevectors": 2, "frequency_cm-1": 18, "speed_km_per_s": 2.8, "lifetime_ps": 7.9, "percent_of_heat": 1.8}, {"branch": 3, "at": "q = (1/7, 0, −1/5)", "equivalent_wavevectors": 2, "frequency_cm-1": 57, "speed_km_per_s": 3.9, "lifetime_ps": 3.1, "percent_of_heat": 1.6}, {"branch": 3, "at": "q = (0, 0, 1/5)", "equivalent_wavevectors": 2, "frequency_cm-1": 45, "speed_km_per_s": 3.9, "lifetime_ps": 2.3, "percent_of_heat": 1.5}, {"branch": 1, "at": "q = (1/7, 0, 1/5)", "equivalent_wavevectors": 2, "frequency_cm-1": 26, "speed_km_per_s": 2.2, "lifetime_ps": 8.3, "percent_of_heat": 1.5}, {"branch": 1, "at": "q = (0, 1/5, 0)", "equivalent_wavevectors": 2, "frequency_cm-1": 21, "speed_km_per_s": 2.4, "lifetime_ps": 5.3, "percent_of_heat": 1.4}], "heat_capacity_weighted_anharmonic_linewidth_percent_of_frequency": 6.5, "cubic_forces_at_classical_thermal_displacements_percent_of_harmonic": 20, "four_phonon_percent_of_heat_carrying_phonons_scattering": 17, "tunnelling_percent_of_conductivity": 52}, "structure": {"cell": {"a": 7.048, "b": 7.292, "c": 7.304, "alpha": 70.42, "beta": 83.41, "gamma": 84.98}, "sites": [["La", "2i", 0.124, 0.4123, 0.2708], ["La", "2i", 0.3427, 0.8486, 0.742], ["W", "2i", 0.2219, 0.9385, 0.2711], ["W", "2i", 0.3435, 0.3543, 0.7971], ["O", "2i", 0.0091, 0.0955, 0.2288], ["O", "2i", 0.1581, 0.7459, 0.4909], ["O", "2i", 0.1545, 0.354, 0.65], ["O", "2i", 0.1818, 0.5282, 0.9038], ["O", "2i", 0.2275, 0.8181, 0.0887], ["O", "2i", 0.3127, 0.0899, 0.4166], ["O", "2i", 0.3564, 0.1973, 0.0544], ["O", "2i", 0.4786, 0.4649, 0.292], ["O", "2i", 0.4873, 0.1542, 0.7233]], "relaxed_in": "r²SCAN", "starting_structure": "a measured one from the Crystallography Open Database"}, "ground_state": {"method": "r²SCAN", "program": "dft", "energy_above_hull_meV_per_atom": 0, "magnetic_order": "none"}, "notes_on_the_results": {"notes": ["The direction of the lowest principal value lies 30° from b.", "The conductivity would be 11% higher without four-phonon scattering, and unchanged in the relaxation-time approximation.", "Our own correction for the longest sound waves, which phono3py's mesh samples poorly, gives 6% of the conductivity.", "Tunnelling isn't calculated again for the mean values without four-phonon scattering, with one isotope of each element and in grains, but is held at 0.65 W/(m K).", "By the fitted force constants, the lowest optical mode at Γ is 65 cm⁻¹, with 53% of its kinetic energy on La (44% on La1) and 37% on W (19% on W2 and 18% on W1); and the lowest mode of the waves that double the cell, at q = (0, 1/2, 1/2), is 40 cm⁻¹, with 48% of its kinetic energy on La (38% on La1), 37% on W (27% on W1) and 15% on O. Under 40 cm⁻¹ the fit can be off by tens of cm⁻¹, and can hide a weak instability.", "At 600 K its phonons are strongly damped. Heat then also shifts their frequencies, which is left out, and can change the value by a third or more.", "A separate calculation of its harmonic spectrum, by frozen waves, found no imaginary mode at its own wavevectors."]}, "run_times": {"this_property": ["Drawing of randomly displaced supercells: 4 s on 4 vCPUs (AMD EPYC).", "r²SCAN single point, 144 runs: from 10 s (104 atoms, 2 k-points) to 53 s (130 atoms, 2×2×2 k-mesh) on 16 vCPUs (AMD EPYC), summing to 45 min.", "r²SCAN single point, 2 runs (78 atoms, 2 k-points): 19 to 22 s each on 4 vCPUs (AMD EPYC).", "r²SCAN DFPT permittivity and Born charges with their ground state (26 atoms, 36 k-points, further k-points of its own for the field's response): 4 s on one H100 GPU.", "phono3py and FourPhonon, phonon Boltzmann transport with three-phonon scattering and randomly sampled four-phonon processes, after a fit of force constants to given forces (26 atoms, 175 three-phonon q-points): 18 min on 16 vCPUs (AMD EPYC).", "Together these used 17 vCPU-hours and 4 s of an H100."]}}